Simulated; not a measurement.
{"material": "amorphous SiO₂/largely crystalline HfO₂ with an oxide layer of 75% B and 25% Nb", "family": "dipole layers between amorphous silica and largely crystalline hafnia", "design": {"dopant": "Nb", "codopant": "B", "share": 75}, "added_cations_1e14_per_cm2": {"B": 5.44, "Nb": 1.81}, "method": "Learned potentials made this structure. NEP89 quenched the two films, and PET-MAD relaxed them, and then, with every mass set to 25 u, melted the middle of the stack at 5000 K, held it at 3200 K for 4.5 ps, cooled it to 1400 K in 9 ps and then to 100 K, and relaxed it. r²SCAN at 500 eV (PAW, Γ point, dipole correction) then relaxed it for up to 12 steps, towards 0.12 eV/Å. Atoms tagged 0 stayed where the potentials put them, and those tagged 2 moved as one body. The undoped stacks' and crystalline oxides' values were calculated beforehand in the DFT code, with the same PAW files. A threshold shift is the vacuum step of a blank, which is the same stack with a layer of HfO₂, less this stack's.", "check_against_measurements": "This method missed its check: for six elements, differences between mean shifts were 0.32 V off, where 0.25 was allowed and predicting no change gives 0.44. That supports a large change's direction, and not its size. The other quantities are unchecked. No measured shift was compared for B. No measured shift was compared for Nb.", "limits": "There is no silicon channel, gate metal or fixed charge, and the layer was put at the interface by hand. The potentials have no explicit long-range electrostatics. PET-MAD's energies favour large dipoles more than r²SCAN's do, so it probably exaggerates differences between layers. The slab's free faces can set its gap. The melt's height is fixed by an assumed volume for each oxide, which the added thickness mostly repeats.", "note": "This is one small glass. Its step scatters from glass to glass by 0.6 to 1.2 V, depending on the layer, so only the mean of many is a prediction. A state's shares are as the DFT code divides it among the atoms, and another division would give other shares.", "zero_of_the_shifts": "The blank only adds HfO₂ to HfO₂, which should shift nothing, yet its vacuum step lies 0.26 ± 0.05 V from that of the stack with no layer, for an unknown cause. So the zero of these shifts is unsure by about that much, and those from the blank were mostly more negative than the measured ones. This layer's mean shift is negative from the blank and positive from the stack with no layer, so the calculation doesn't show which way it moves a threshold.", "threshold_shift_of_all_cells_V": {"mean": -0.099, "standard_error": 0.079, "cells": 126, "mean_from_the_stack_with_no_layer": 0.168}, "r2SCAN": {"vacuum_step_hafnia_less_silica_eV": -2.403, "slab_gap_eV": 3.983, "highest_filled_state_shares": {"Si": 0.01, "O": 0.95, "Hf": 0.03, "B": 0.01, "Nb": 0.0}, "lowest_empty_state_shares": {"Si": 0.0, "O": 0.35, "Hf": 0.21, "B": 0.01, "Nb": 0.43}, "threshold_shift_V": 0.471, "largest_force_left_eV_per_angstrom": 0.053, "dopants": {"B": {"effective_coordination_number": 2.96, "oxygen_bond_angstrom": 1.369, "share_of_its_oxygens_on_Si": 0.39, "share_of_its_oxygens_on_Hf": 0.61}, "Nb": {"effective_coordination_number": 3.97, "oxygen_bond_angstrom": 1.848, "share_of_its_oxygens_on_Si": 0.12, "share_of_its_oxygens_on_Hf": 0.75}}, "Si_O_Si_bridges": 43, "oxygens_on_one_Si": 11, "O_O_bonds": 0}, "structure_from_the_learned_potentials": {"cell_angstrom": [10.5, 10.5, 29.0], "elements": "Si O O O O Si Si O O O Si O Si O O Si Si O Si Si O O O O O O O Si O O Si O O O O O O O Si O Si Si O O Si O Si O O O O Si O O O O Si O O O Si O O Si O O Si O O Si Si Si O Hf Hf O O O O O O O O Hf O Hf O O O O O Hf O Hf O Hf O O O O O Hf Hf O O Hf Hf O O O O O Hf Hf O O O O Hf Hf O O O O Hf Hf O O O O Hf Hf O O Hf Hf O Hf Hf O O O Hf O O O O B Nb B O B O Nb O O O O B O O O O B O B", "tags": "0000010110110111001010101011001011000011011001010110110111100001101001002212221211111122212121211221211122121112221111221221121112222221122122111111111111111111111111", "positions_angstrom": [[2.89, 8.423, 5.796], [7.888, 6.806, 6.145], [8.286, 2.009, 7.123], [9.665, 8.575, 5.648], [4.387, 8.602, 5.221], [10.045, 5.186, 12.333], [6.776, 9.222, 8.678], [4.084, 3.059, 9.968], [3.304, 7.257, 12.181], [8.072, 8.752, 7.814], [0.965, 10.198, 12.178], [0.74, 6.208, 11.866], [1.938, 3.24, 6.864], [7.455, 0.131, 9.187], [5.212, 5.788, 11.199], [8.786, 6.0, 9.877], [1.843, 8.073, 8.338], [3.144, 2.26, 6.384], [0.51, 7.58, 11.023], [1.388, 6.0, 6.338], [6.385, 2.011, 10.529], [4.971, 0.527, 5.631], [2.555, 9.916, 12.278], [1.742, 9.541, 5.439], [7.202, 6.166, 10.099], [8.966, 5.626, 8.333], [9.635, 7.361, 10.173], [9.189, 6.731, 14.746], [0.643, 9.047, 7.796], [0.4, 2.81, 6.559], [0.082, 1.595, 10.191], [2.182, 4.626, 6.101], [7.341, 4.883, 17.203], [9.022, 6.048, 13.284], [7.006, 9.18, 5.386], [5.868, 2.868, 6.076], [1.496, 6.551, 7.87], [10.315, 5.756, 6.041], [3.536, 8.757, 12.771], [6.042, 8.656, 9.987], [8.16, 8.385, 6.22], [7.608, 0.925, 10.579], [9.042, 1.685, 10.81], [10.125, 0.452, 6.169], [8.85, 5.644, 6.709], [1.227, 2.73, 10.613], [0.329, 9.528, 6.259], [1.721, 8.009, 9.961], [4.987, 1.571, 8.135], [9.279, 4.855, 10.916], [4.999, 9.323, 12.399], [9.874, 1.693, 7.14], [0.736, 0.224, 10.676], [7.336, 10.246, 11.714], [2.157, 7.042, 5.361], [6.751, 7.462, 12.05], [6.335, 8.963, 11.585], [2.721, 5.032, 10.652], [0.277, 8.722, 12.154], [5.635, 9.435, 7.551], [4.702, 1.822, 6.542], [6.578, 3.609, 8.437], [3.113, 8.473, 7.413], [3.696, 5.727, 11.766], [10.481, 3.844, 13.076], [1.97, 3.516, 8.448], [2.514, 3.566, 9.962], [10.328, 1.296, 8.625], [8.047, 4.34, 6.245], [5.51, 2.613, 9.289], [7.188, 3.207, 6.967], [5.518, 9.542, 5.938], [3.505, 2.08, 21.951], [0.004, 0.609, 23.344], [3.672, 4.605, 19.563], [7.001, 2.079, 21.956], [5.25, 4.567, 23.721], [5.256, 7.008, 23.772], [5.275, 8.363, 20.128], [5.257, 9.816, 23.717], [8.765, 2.707, 15.327], [8.327, 5.837, 19.589], [10.495, 0.934, 16.004], [3.614, 9.639, 19.567], [2.779, 1.137, 16.59], [10.321, 4.709, 19.612], [0.002, 4.607, 21.764], [10.499, 7.33, 21.959], [0.01, 9.858, 21.76], [5.096, 0.378, 19.233], [1.757, 9.813, 23.715], [7.518, 8.888, 16.334], [3.502, 4.608, 21.766], [1.215, 0.044, 17.318], [0.003, 2.082, 21.958], [7.129, 4.252, 19.343], [1.968, 0.338, 19.375], [3.503, 7.328, 21.961], [8.751, 4.567, 23.72], [7.215, 2.428, 18.319], [7.007, 7.326, 21.953], [6.131, 5.944, 15.926], [6.856, 7.329, 19.328], [1.696, 3.819, 20.007], [1.757, 1.755, 23.768], [3.506, 0.609, 23.342], [8.898, 1.855, 17.089], [8.749, 7.011, 23.779], [1.975, 8.257, 20.106], [0.388, 7.045, 14.787], [8.496, 8.093, 17.95], [3.509, 9.853, 21.761], [7.003, 5.86, 23.348], [8.751, 3.197, 22.246], [5.436, 3.125, 20.147], [9.305, 8.482, 15.284], [2.93, 6.333, 19.141], [3.614, 3.839, 17.707], [7.002, 0.611, 23.347], [8.752, 8.447, 22.244], [9.493, 4.091, 17.767], [1.75, 4.563, 23.72], [8.757, 9.82, 23.712], [5.667, 4.814, 14.389], [10.455, 2.344, 14.389], [1.752, 8.444, 22.244], [3.273, 9.169, 17.609], [0.58, 6.491, 19.259], [0.046, 1.665, 18.337], [5.251, 1.76, 23.774], [5.252, 3.199, 22.246], [5.256, 8.445, 22.245], [1.747, 7.005, 23.774], [7.004, 9.856, 21.763], [10.498, 5.859, 23.349], [6.662, 1.28, 19.854], [8.816, 3.351, 20.234], [1.754, 3.197, 22.244], [3.5, 5.858, 23.351], [5.608, 5.615, 19.351], [8.751, 1.76, 23.773], [7.004, 4.604, 21.765], [10.449, 0.663, 20.026], [5.64, 9.342, 15.595], [0.417, 0.753, 13.25], [8.521, 0.635, 19.975], [10.29, 9.505, 18.76], [0.22, 8.225, 15.425], [4.097, 8.475, 16.039], [8.733, 4.866, 16.917], [3.29, 8.716, 14.383], [4.501, 4.255, 14.011], [3.674, 4.717, 13.042], [2.953, 2.911, 16.218], [4.076, 3.14, 14.74], [8.597, 8.432, 20.154], [9.268, 5.582, 15.935], [7.454, 7.078, 15.044], [1.808, 7.038, 19.488], [1.315, 3.344, 15.568], [7.874, 0.181, 16.925], [4.236, 6.627, 15.957], [1.08, 8.915, 16.165], [9.217, 8.682, 18.958], [6.167, 7.601, 17.407], [6.392, 6.466, 11.142]]}, "structure_after_r2SCAN": {"cell_angstrom": [10.5, 10.5, 29.0], "elements": "Si O O O O Si Si O O O Si O Si O O Si Si O Si Si O O O O O O O Si O O Si O O O O O O O Si O Si Si O O Si O Si O O O O Si O O O O Si O O O Si O O Si O O Si O O Si Si Si O Hf Hf O O O O O O O O Hf O Hf O O O O O Hf O Hf O Hf O O O O O Hf Hf O O Hf Hf O O O O O Hf Hf O O O O Hf Hf O O O O Hf Hf O O O O Hf Hf O O Hf Hf O Hf Hf O O O Hf O O O O B Nb B O B O Nb O O O O B O O O O B O B", "tags": "0000010110110111001010101011001011000011011001010110110111100001101001002212221211111122212121211221211122121112221111221221121112222221122122111111111111111111111111", "positions_angstrom": [[2.89, 8.423, 5.796], [7.888, 6.806, 6.145], [8.286, 2.009, 7.123], [9.665, 8.575, 5.648], [4.387, 8.602, 5.221], [10.206, 5.041, 12.299], [6.776, 9.222, 8.678], [4.112, 3.012, 9.969], [3.367, 7.143, 12.225], [8.072, 8.752, 7.814], [1.01, 10.098, 12.145], [0.839, 6.137, 11.861], [1.938, 3.24, 6.864], [7.437, 0.128, 9.192], [5.295, 5.701, 11.279], [8.87, 5.897, 9.9], [1.843, 8.073, 8.338], [3.144, 2.26, 6.384], [0.563, 7.502, 11.024], [1.388, 6.0, 6.338], [6.422, 1.999, 10.532], [4.971, 0.527, 5.631], [2.587, 9.788, 12.293], [1.742, 9.541, 5.439], [7.308, 6.008, 10.233], [8.966, 5.626, 8.333], [9.683, 7.272, 10.201], [9.417, 6.464, 14.768], [0.643, 9.047, 7.796], [0.4, 2.81, 6.559], [0.113, 1.533, 10.19], [2.182, 4.626, 6.101], [7.579, 4.582, 17.181], [9.175, 5.84, 13.292], [7.006, 9.18, 5.386], [5.868, 2.868, 6.076], [1.496, 6.551, 7.87], [10.315, 5.756, 6.041], [3.605, 8.654, 12.766], [6.118, 8.564, 9.981], [8.16, 8.385, 6.22], [7.629, 0.895, 10.591], [9.083, 1.608, 10.835], [10.125, 0.452, 6.169], [8.85, 5.644, 6.709], [1.278, 2.649, 10.606], [0.329, 9.528, 6.259], [1.753, 7.979, 9.966], [4.987, 1.571, 8.135], [9.457, 4.724, 10.87], [5.037, 9.252, 12.349], [9.874, 1.693, 7.14], [0.781, 0.154, 10.654], [7.365, 10.198, 11.711], [2.157, 7.042, 5.361], [6.82, 7.415, 12.091], [6.392, 8.894, 11.572], [2.783, 4.942, 10.713], [0.296, 8.642, 12.153], [5.635, 9.435, 7.551], [4.702, 1.822, 6.542], [6.578, 3.609, 8.437], [3.113, 8.473, 7.413], [3.776, 5.614, 11.821], [10.677, 3.712, 13.06], [1.97, 3.516, 8.448], [2.545, 3.509, 9.957], [10.328, 1.296, 8.625], [8.047, 4.34, 6.245], [5.54, 2.593, 9.288], [7.188, 3.207, 6.967], [5.518, 9.542, 5.938], [3.776, 1.704, 21.964], [0.275, 0.233, 23.358], [3.942, 4.233, 19.556], [7.271, 1.703, 21.969], [5.521, 4.191, 23.734], [5.526, 6.632, 23.785], [5.529, 7.996, 20.145], [5.527, 9.44, 23.731], [8.992, 2.498, 15.361], [8.578, 5.487, 19.591], [10.787, 0.748, 16.002], [3.873, 9.279, 19.575], [3.063, 0.827, 16.528], [10.599, 4.321, 19.616], [0.272, 4.231, 21.777], [10.77, 6.954, 21.972], [0.281, 9.482, 21.773], [5.376, 0.006, 19.267], [2.028, 9.437, 23.728], [7.749, 8.583, 16.356], [3.773, 4.232, 21.779], [1.475, -0.212, 17.297], [0.274, 1.706, 21.971], [7.396, 3.908, 19.328], [2.235, 0.001, 19.386], [3.774, 6.952, 21.975], [9.022, 4.191, 23.733], [7.473, 2.086, 18.324], [7.278, 6.95, 21.966], [6.343, 5.67, 15.942], [7.117, 6.985, 19.337], [1.974, 3.442, 20.02], [2.028, 1.379, 23.781], [3.776, 0.233, 23.356], [9.162, 1.566, 17.088], [9.02, 6.635, 23.792], [2.237, 7.884, 20.122], [0.63, 6.771, 14.774], [8.731, 7.78, 17.964], [3.78, 9.477, 21.774], [7.274, 5.484, 23.361], [9.022, 2.821, 22.26], [5.711, 2.761, 20.161], [9.537, 8.184, 15.305], [3.191, 5.957, 19.157], [3.905, 3.517, 17.673], [7.273, 0.235, 23.36], [9.023, 8.071, 22.257], [9.71, 3.778, 17.772], [2.021, 4.187, 23.733], [9.028, 9.444, 23.725], [5.874, 4.613, 14.358], [10.67, 2.226, 14.396], [2.023, 8.068, 22.257], [3.506, 8.858, 17.63], [0.841, 6.112, 19.278], [0.291, 1.339, 18.373], [5.522, 1.384, 23.787], [5.523, 2.823, 22.259], [5.527, 8.069, 22.258], [2.018, 6.629, 23.787], [7.274, 9.48, 21.776], [10.769, 5.483, 23.363], [6.938, 0.933, 19.858], [9.08, 2.997, 20.244], [2.025, 2.821, 22.257], [3.771, 5.482, 23.364], [5.868, 5.258, 19.352], [9.022, 1.384, 23.786], [7.275, 4.228, 21.778], [10.72, 0.283, 20.038], [5.877, 9.062, 15.628], [0.483, 0.658, 13.221], [8.789, 0.289, 20.007], [10.553, 9.161, 18.755], [0.462, 7.945, 15.418], [4.286, 8.249, 16.003], [8.968, 4.57, 16.907], [3.455, 8.621, 14.389], [4.696, 4.072, 13.98], [3.805, 4.595, 13.097], [3.262, 2.605, 16.159], [4.332, 2.897, 14.659], [8.884, 8.073, 20.17], [9.536, 5.309, 15.957], [7.679, 6.784, 15.093], [2.067, 6.663, 19.499], [1.624, 3.109, 15.574], [8.178, -0.136, 16.935], [4.462, 6.42, 15.897], [1.311, 8.666, 16.146], [9.482, 8.342, 18.966], [6.409, 7.278, 17.437], [6.478, 6.37, 11.228]]}, "run_times": ["melt and quench of 2 cells with the learned potential PET-MAD, 64 runs (166 atoms): 2,622 to 7,358 s each on 4 vCPUs (AMD EPYC, Intel Xeon).", "r²SCAN relaxation, 128 runs (166 atoms): 108 to 1,376 s each on 16 vCPUs (AMD EPYC, Intel Xeon).", "HSE06 single point, 4 runs (166 atoms): 600 to 848 s each on 16 vCPUs (AMD EPYC, Intel Xeon)."]}